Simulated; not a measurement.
{"formula": "Y2Ni4In3", "space_group": "Cmce", "property": "optical response and colour of a metal", "method": {"name": "r²SCAN", "program": "dft", "known_error": "In our tests on 21 metals, its reflectance near 633 nm missed the measured one by 4 percentage points in the median, but by 19 to 28 in copper, TiN and AuAl₂, and in an earlier test by 38 in VN."}, "notes": ["The spectrum is that of independent particles, without local fields or spin–orbit coupling. The free electrons' damping isn't calculated, but taken as 0.1 eV. The transitions between bands are smeared by 0.1 eV, and their lifetimes, which would smooth peaks and dips, are left out.", "A reflectance is a flat surface's at normal incidence, and the colour is that of its mirror reflection in daylight. They and ε are means over polarisations. The film is free-standing and has that mean ε, and the sunlight is AM1.5G. The sphere is far smaller than the wavelength, and a value for a range is a mean over photon energy.", "The lowest plasmon is taken as the first energy at which ε₁ rises through zero with an ε₂ under 2, or under 5 if that zero is sharp. The strongest peak of energy loss can lie far higher. Over 8 eV ε₁ often grazes zero, so the plasmon can be many eV wide, and another zero could have counted. Its energy hasn't been tested against measurement."], "values": {"unscreened_plasma_energy_of_free_electrons_eV": 3.1, "least_unscreened_plasma_energy_over_polarisations_eV": 2.9, "polarisation_of_plasmon_and_onset": "along c", "lowest_plasmon_eV": 13.15, "interband_onset_eV": null, "reflectance_percent": {"450 nm": 49, "550 nm": 49, "633 nm": 53, "650 nm": 54}, "permittivity_at_633_nm": {"ε1": -2.8, "ε2": 15}, "interband_ε2": {"0.5 eV": 85, "0.75 eV": 43, "1 eV": 27, "1.25 eV": 26, "1.5 eV": 23, "2 eV": 15, "3 eV": 12, "5 eV": 7.5}, "plasmonic_quality_−ε1/ε2_at_633_nm": 0.18, "colour_CIELAB": {"L*": 76, "a*": 3, "b*": 1, "C*": 3}, "sunlight_absorbed_by_an_opaque_piece_percent": 41, "daylight_through_a_10_nm_film_percent": 30, "width_of_hyperbolic_range_eV": 0.0, "absorption_of_a_small_sphere_in_water_um2_per_um3": {"400 to 700 nm": 18, "700 to 1350 nm": 6.1}, "mean_interband_ε2_from_800_to_2500_nm": 36}, "structure": {"cell": {"a": 5.798, "b": 16.595, "c": 6.727}, "sites": [["Y", "8f", 0, 0.1016, 0.4174], ["Ni", "8e", 0.25, 0.4197, 0.25], ["Ni", "8f", 0, 0.1573, 0.0071], ["In", "4a", 0, 0, 0], ["In", "8e", 0.25, 0.2591, 0.25]], "relaxed_in": "r²SCAN", "starting_structure": "a guess, made by putting other elements into a known structure and scaling its cell"}, "ground_state": {"method": "r²SCAN", "program": "dft", "energy_above_hull_meV_per_atom": 87, "magnetic_order": "none"}, "notes_on_the_results": {"notes": ["The free electrons' plasma energy is 3.10 eV (2.9 along a, 3.1 along b and 3.3 along c). The plasmon is given for light polarised along c, where the crystal conducts best. That polarisation's ε₁ first rises through zero at 2.31 eV, but with an ε₂ of 16 that is too damped to count as a plasmon. The lowest zero that is sharp, or has little loss, is the plasmon at 13.15 eV.", "For light polarised along c, the ε₂ of the transitions between bands is already over 1 at 0.3 eV, the lowest energy that is looked at, so no onset is given. A clear window, in which it stays under 1 just above the plasmon, is looked for only where the plasmon lies under 5 eV.", "At 633 nm, depending on the polarisation, it reflects 51% along a, 51% along b and 57% along c, a contrast of 6 points.", "The absorption of a small sphere of it in water has no strong, clear peak between 0.5 and 5 eV, but rises to 69 μm² per μm³ by 5 eV. The sphere's plasmon needs ε₁ near −3.5 and a small ε₂.", "From 2.32 eV to 3.22 eV, ε₁ is negative for one polarisation and positive for another. But to count as hyperbolic it has to be larger in size than ε₂ in both, and no such range is 0.05 eV wide. Within that stretch it comes nearest at 2.67 eV, where ε is −1.1 + 13i along a, 1.5 + 12i along b and −2.3 + 18i along c."]}, "run_times": {"this_property": ["r²SCAN single point with independent-particle optics (18 atoms, 200 k-points, 100-point k-mesh for the optics, 290 bands, k·p interpolation between the k-points): 77 s on 16 vCPUs (Intel Xeon)."]}}